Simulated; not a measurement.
{"formula": "K2NpPuTe4", "space_group": "P2/m", "property": "band gap", "method": {"name": "HSE06, without phonons or spin–orbit coupling", "program": "dft", "known_error": "We have no test on such magnets, and in our tests on four magnetic dioxides of actinides HSE06 missed the measured gap by 0.3 eV on average."}, "notes": ["HSE06 with spin–orbit coupling isn't set up here for magnets.", "The remaining notes are on the crystal's structure and ground state.", "A partly filled 5f shell has several states in r²SCAN, and a calculation can end in one that is up to 0.1 eV per atom above the lowest, with another gap and another ranking of the magnetic orders.", "The ground state's moments on neptunium and plutonium are the spins alone, without the orbital moments that spin–orbit coupling brings. The real moments on neptunium and plutonium, and their order, may be quite different, or they may vanish.", "Spin–orbit coupling, which is left out, splits the 5f bands of neptunium and plutonium, and may change the band gap markedly.", "r²SCAN+rVV10 can choose the wrong magnetic order, or give one to a crystal that really has none."], "caution": "Some of these results are doubtful; see the notes after them.", "structure": {"cell": {"a": 7.861, "b": 4.53, "c": 8.352, "beta": 89.93}, "sites": [["K", "1a", 0, 0, 0], ["K", "1e", 0.5, 0.5, 0], ["Np", "1c", 0, 0, 0.5], ["Pu", "1h", 0.5, 0.5, 0.5], ["Te", "2m", 0.3336, 0, 0.7128], ["Te", "2n", 0.1666, 0.5, 0.2859]], "relaxed_in": "r²SCAN+rVV10", "starting_structure": "a calculated one from the Alexandria database"}, "values": {"band_gap_eV": 1.72, "gap_type": "direct", "valence_top_at": "Γ", "conduction_bottom_at": "Γ", "least_direct_gap_eV": 1.72, "band_gap_with_spin_orbit_eV": null}, "ground_state": {"method": "r²SCAN+rVV10", "program": "dft", "energy_above_hull_meV_per_atom": 32, "band_gap_eV": 0.5, "magnetic_order": "ferromagnetic", "kind_of_order_is_decided_in_this_method": false}, "notes_on_the_results": {"notes": ["Both edges belong to the majority spin.", "HSE06's state is the lower of two that were found with the d or f orbitals filled differently, by 1 meV per atom.", "Spin–orbit coupling, which is left out, splits the 5f bands of neptunium and plutonium, and may change this gap markedly.", "The remaining notes are on the crystal's structure and ground state.", "The magnetic order is undecided, since the lowest states are too close to rank with confidence.", "The magnetic order is in doubt, since the runs that ranked the orders may have filled the orbitals differently."]}, "run_times": {"this_property": ["HSE06 single point with band energies, 2 runs (8 atoms, 45 k-points, bands at 7 k-points, spin-polarised): 15 to 25 min each on 16 vCPUs (Intel Xeon).", "PBEsol+U single point, 2 runs (8 atoms, 8 k-points, spin-polarised): 16 s to 3.2 min each on 4 vCPUs (Intel Xeon).", "PBEsol+U search for the lowest filling of the orbitals (8 atoms, 8 k-points, spin-polarised, light settings): 3.2 min on 4 vCPUs (Intel Xeon).", "Together these used 11 vCPU-hours."]}}